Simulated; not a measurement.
{"molecule": "CrO2(OH)2", "what": "The cross section and rate for the ionisation of dihydroxodioxochromium by electrons, with its polarisability, in the gas", "formula": "H2CrO4", "ligands": {"OH": "hydroxo"}, "about": "Each species is calculated as one molecule in vacuum, in its lowest form found. Molecules are chosen to fill series, and some have never been made.", "series": ["The ions of MO2(OH)2, in the gas", "The ions of CrO2X2, in the gas", "The ions of CrOₙ(OH)2, in the gas", "The ions of CrO2(OH)ₙ, in the gas"], "method": {"structure": "The lowest form found of the neutral, a singlet, from starts that the learned potential OrbMol-v2 proposed. It was relaxed in ωB97X-D3(BJ), in PySCF.", "cross_section": "The binary-encounter-Bethe (BEB) model of Kim and Rudd (Phys. Rev. A 50, 3954), a formula with no fitted constant, on the binding and kinetic energies of Hartree–Fock orbitals from PySCF 2.15.1. Those are in def2-TZVP. The level with the largest share (93%) of the orbital that ωB97X-D3(BJ)'s ion lacks is moved to ωB97M-V's vertical ionisation energy, as is any that lies above that, and the others keep Hartree–Fock's energies, which are often too deep. The rates depend strongly on those levels, so they're rougher than the peak. It's the total over all the ions that a collision gives, but leaves out excitation followed by autoionisation. Orbitals of like energies are listed together. Atoms beyond Ne have that basis uncontracted, and SBKJC core potentials, after Huo and Kim (Chem. Phys. Lett. 319, 576). Ionisation from those cores is left out.", "on_G₀W₀'s_levels": "The same sum, on ωB97X-D3(BJ)'s orbitals in that basis, with their binding energies from PySCF's G₀W₀ (density-fitted, by analytic continuation), and with no level moved. Each estimates a band of the photoelectron spectrum, without spin–orbit coupling, though beyond about 20 eV a real band often breaks up into satellites. Levels that DFT puts deeper than 40 eV only keep DFT's energies, and are marked so. A level's make-up is Löwdin's, in the free atoms' orbitals.", "dipole_and_polarisability": "ωB97M-V without its VV10 term, in PySCF, with all electrons in x2c-TZVPPall and diffuse functions. The polarisability is the electronic part alone, from the dipole in small static fields."}, "checks_against_measurements": ["On 1 measured peak cross section of a transition metal's compound, BEB on Hartree–Fock's levels is off by 0.30 Å² (2.0%), but that is too few to judge. BEB on G₀W₀'s levels is off by 9.7%.", "The rates, and the cross sections away from the peak, aren't checked.", "On 23 measured first photoelectron bands of transition metals' compounds (mostly closed shells), G₀W₀ is off by a mean of 0.25 eV (2.6%) and at most 0.7 eV, which passes the limit of 5% that was set beforehand. Their deeper levels aren't checked.", "On 16 measured polarisabilities (of hydrides, halides, three metallocenes and OsO4), ωB97M-V is off by a mean of 0.31 Å³ (3.6%), which passes the limit of 6% that was set beforehand, as do its trends. It had no case like this one, so this counts as unchecked."], "doubts": ["Some of these results are doubtful; see the notes after them."], "vertical_ionisation_energy_eV": {"ωB97M-V": 11.8, "PBE0-D3(BJ)": 11.61, "r²SCAN-D4": 11.45, "B2GP-PLYP-D3(BJ)": 13.61, "CCSD(T)": 12.07}, "Hartree–Fock_orbitals_[binding_eV,kinetic_eV,electrons]": [[13.8, 64.6, 2], [14.1, 66.5, 2, "moved to the ionisation energy"], [14.8, 65.9, 4], [15.1, 59.0, 2], [16.5, 69.7, 4], [17.0, 71.8, 2], [18.1, 92.6, 2], [18.2, 75.1, 2], [20.0, 61.4, 4], [35.6, 87.3, 4], [37.0, 75.1, 4], [69.3, 85.1, 6], [104.8, 46.9, 2], [561.4, 794.6, 8]], "BEB_cross_section_Å²": {"12 eV": 0.0108, "15 eV": 0.241, "20 eV": 1.51, "30 eV": 4.17, "50 eV": 6.94, "70 eV": 8.03, "100 eV": 8.48, "200 eV": 7.63, "500 eV": 4.96, "1000 eV": 3.14}, "its_peak": {"eV": 106, "Å²": 8.49}, "BEB_rate_coefficient_for_Maxwellian_electrons_m³_per_s": {"kT = 2 eV": {"value": 4.4e-17, "with_the_methods'_highest_and_lowest_ionisation_energies": [2.9e-17, 5e-17]}, "kT = 3 eV": {"value": 5.8e-16, "with_the_methods'_highest_and_lowest_ionisation_energies": [4.5e-16, 6.1e-16]}, "kT = 5 eV": {"value": 5.6e-15, "with_the_methods'_highest_and_lowest_ionisation_energies": [4.9e-15, 5.7e-15]}, "kT = 10 eV": {"value": 4e-14, "with_the_methods'_highest_and_lowest_ionisation_energies": [3.7e-14, 4e-14]}}, "on_G₀W₀'s_levels": {"G₀W₀_levels_[binding_eV,kinetic_eV,electrons,make-up]": [[12.0, 67.7, 4, "98% O 2p"], [13.0, 66.7, 4, "94% O 2p"], [13.2, 62.2, 2, "97% O 2p"], [14.4, 75.8, 4, "72% O 2p, 20% Cr 3d"], [14.8, 80.5, 2, "60% O 2p, 37% Cr 3d"], [15.3, 93.5, 2, "56% O 2p, 35% Cr 3d"], [15.5, 81.4, 2, "58% O 2p, 37% Cr 3d"], [17.8, 64.4, 4, "66% O 2p"], [29.3, 88.9, 4, "84% O 2s"], [31.4, 75.9, 4, "76% O 2s"], [58.2, 83.5, 6, "97% Cr 3p", "DFT's"], [88.2, 45.9, 2, "96% Cr 3s", "DFT's"], [524.5, 793.9, 8, "100% O 1s", "DFT's"]], "BEB_cross_section_Å²": {"12 eV": 0.00216, "15 eV": 0.625, "20 eV": 2.57, "30 eV": 5.61, "50 eV": 8.71, "70 eV": 9.85, "100 eV": 10.3, "200 eV": 9.05, "500 eV": 5.82, "1000 eV": 3.66}, "its_peak": {"eV": 100, "Å²": 10.3}, "BEB_rate_coefficient_for_Maxwellian_electrons_m³_per_s": {"kT = 2 eV": 8.7e-17, "kT = 3 eV": 1e-15, "kT = 5 eV": 8.7e-15, "kT = 10 eV": 5.5e-14}, "agreement": "Its first level, at 11.96 eV, is 1% above ωB97M-V's vertical ionisation energy. Its peak is 21% above that on Hartree–Fock's levels, and its rate at kT = 3 eV is 78% above theirs."}, "in_ωB97M-V": {"dipole_moment_D": 1.76, "mean_polarisability_Å³": 7.25}, "atoms_in_ωB97X-D3(BJ)_Å": "Cr 0.000 0.000 0.000; O 0.083 -1.244 -0.904; O 0.553 1.245 -0.719; O -1.678 0.245 0.422; H -1.940 1.166 0.541; O 0.946 -0.246 1.449; H 1.053 -1.167 1.715", "notes_on_the_results": {"doubts": ["The double hybrid lies 1.81 eV outside the other functionals' range for the vertical ionisation energy. Either side may be wrong, as where one determinant describes a species badly.", "In the reference determinant of CCSD(T), CrO2(OH)2⁺ at the neutral's structure is a mixture of spins (⟨S²⟩ is 1.08, against 0.75 for a pure doublet), which makes CCSD(T) and B2GP-PLYP-D3(BJ) less sure."]}, "run_times": ["ωB97X-D3(BJ) relaxations of a neutral species, with its vibrations, and its single points in four functionals and with spin–orbit coupling, and its ions at that structure, its Hartree–Fock orbitals and its dipole in small fields, in PySCF (7 atoms): 634 s on 4 vCPUs (AMD EPYC).", "ωB97X-D3(BJ) single points of a neutral and its cation, with the neutral's Hartree–Fock orbitals and G0W0 levels, in PySCF (7 atoms): 95 s on 4 vCPUs (AMD EPYC)."]}